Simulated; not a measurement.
{"formula": "BaHf(PO4)2", "space_group": "P-3m1", "property": "relaxed structure and formation energy", "method": {"name": "r²SCAN", "program": "dft", "known_error": "On oxides and halides in our tests, it missed measured formation enthalpies by 0.07 eV per atom and volumes by 1% on average. Its competing phases and elements may have used any of our builds. Put on one zero, their energies agreed within 0.13 meV per atom in nine of ten, but about one magnetic run in fifty ended in another state."}, "notes": ["A learned potential took the relaxation's first steps, and DFT finished it. No distortion of lower symmetry was looked for, except any that an order of spins or orbitals brings, so the crystal may be unstable against one.", "The values with spin–orbit coupling rest on a further run, with no atom moved. All the others leave it out.", "The hull is built from a list of measured and predicted phases of these elements, in the same method. Most of those were relaxed by a learned potential and then loosely by DFT, which in a few left the potential's cell as it was.", "In our tests the cohesive energies of 22 transition metals missed by 0.4 eV per atom on average, and a compound carries its elements' errors in proportion.", "A label such as O1 counts that element's sites, in the structure's order.", "The formation energy is relative to bcc Ba, hcp Hf, black P (measured enthalpies usually start from red P or else from white P, which lies higher) and O₂ molecules.", "The gap in r²SCAN is typically 20 to 30% too narrow, by our tests."], "structure": {"cell": {"a": 5.263, "c": 7.517}, "sites": [["Ba", "1a", 0, 0, 0], ["Hf", "1b", 0, 0, 0.5], ["P", "2d", "1/3", "2/3", 0.256], ["O", "2d", "1/3", "2/3", 0.0559], ["O", "6i", 0.1752, 0.8248, 0.3292]], "relaxed_in": "r²SCAN", "before_relaxation": {"source": "a calculated one from the Materials Cloud three-dimensional crystals database, as copied in the data set Massive Atomic Diversity", "space_group": "P-3m1", "cell": {"a": 5.261, "c": 7.454}, "sites": [["Ba", "1a", 0, 0, 0], ["Hf", "1b", 0, 0, 0.5], ["P", "2d", "1/3", "2/3", 0.2538], ["O", "2d", "1/3", "2/3", 0.0505], ["O", "6i", 0.1741, 0.8259, 0.3284]]}}, "values": {"formation_energy_eV_per_atom": -3.095, "energy_above_hull_meV_per_atom": 8, "cohesive_energy_eV_per_atom": 6.25, "band_gap_eV": 5.11, "gap_is_direct": false, "least_direct_gap_eV": 5.22, "density_g_per_cm3": 4.66, "volume_Å3_per_atom": 15.03, "magnetic_order": "none", "formation_energy_with_spin_orbit_eV_per_atom": -3.094, "band_gap_with_spin_orbit_eV": 5.09, "least_direct_gap_with_spin_orbit_eV": 5.17, "dimensions_of_bonding": 3, "is_polar": false, "nearest_neighbours_Å": {"P–O": 1.5, "Hf–O": 2.05, "Ba–O": 2.95}, "neighbours": {"Ba": "12 O (6 at 2.95 and 6 at 3.07 Å)", "Hf": "6 O at 2.05 Å [HfO₆ octahedron, angles 85 to 95°]", "P": "4 O (1 at 1.50 and 3 at 1.54 Å)", "O1": "1 P at 1.50 Å and 3 Ba at 3.07 Å", "O2": "1 P at 1.54 Å, 1 Hf at 2.05 Å (P–O–Hf 162°) and 1 Ba at 2.95 Å"}, "shortest_distances_of_other_pairs_Å": {"Ba–Hf": 3.76}, "lowest_mixture_of_other_formulas": [{"formula": "BaHf4(PO4)6", "space_group": "R-3", "share_of_atoms": 0.729, "formation_energy_eV_per_atom": -3.065, "structure_is_by_analogy": true}, {"formula": "Ba3(PO4)2", "space_group": "R-3m", "share_of_atoms": 0.271, "formation_energy_eV_per_atom": -3.151, "structure_is_from": "the Materials Project"}], "energy_above_that_mixture_meV_per_atom": -7}, "notes_on_the_results": {"notes": ["Through its 12 O, Ba shares faces with 2 Hf, and edges with 6 Ba and 6 P. Through its 6 O, Hf shares faces with 2 Ba, and corners with 6 P. Through its 4 O, P shares edges with 3 Ba, and corners with 3 Hf.", "The crystal lies 8 meV per atom above another structure of this formula, one from the Materials Project in space group C2/m. That structure has a formation energy of −3.103 eV per atom and 14.9 Å³ per atom, and is listed with 12 atoms in its primitive cell. On its own mesh of k-points, that structure's gap is 5.6 eV in r²SCAN. The Materials Project or the COD lists a sample in that space group.", "No moments survive from a start with parallel spins.", "The band gap is indirect, from K to Γ. The least direct gap lies at Γ."]}, "run_times": {"relaxation_and_ground_state": ["r²SCAN single point, 3 runs (12 atoms): from 6 s (36 k-points) to 11 s (75 k-points, spin-polarised) on 4 vCPUs (AMD EPYC), summing to 26 s.", "r²SCAN relaxation (12 atoms, 75 k-points, 5 steps): 13 s on 4 vCPUs (AMD EPYC).", "r²SCAN single point with band energies, 2 runs (12 atoms, 75 k-points): 8 s (bands at 20 k-points) and 14 s (bands at 61 k-points) on 4 vCPUs (AMD EPYC).", "r²SCAN+SOC single point with band energies (12 atoms, 36 k-points, bands at 10 k-points): 16 s on 4 vCPUs (AMD EPYC).", "Together these used 5.1 vCPU-minutes."]}}